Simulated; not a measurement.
{"material": "La2IrIn8", "space_group": "P4/mmm (123)", "method": "Plane-wave PAW DFT in our DFT code, on a perfect, fully ordered crystal, which may really be disordered, or stable only at another pressure or temperature. The main method, r²SCAN, relaxed it at 0 K within its space group, and searched its primitive cell for a lower electronic or magnetic state. Its Fermi surface is in r²SCAN, PBEsol, LAK (the meta-GGA of Lebeda, Aschebrock and Kümmel), HSE06 and r²SCAN with spin–orbit coupling, all from that structure and any moments, with no further search. Spin–orbit coupling is left out unless it's named. The interpolated bands were cut into sheets at a row of energies, for a thermal mean at 295 K, and Chambers's formula was summed over the electrons' semiclassical orbits on them, without magnetic breakdown. Except in any section on phonons, the scattering isn't calculated. Every state is assumed to have either the same mean free path λ or the same relaxation time, whose size then cancels from the weak-field Hall coefficient. In r²SCAN, PBEsol, LAK, HSE06 and r²SCAN with spin–orbit coupling the sheets are the program's coarser ones, since the run with the usual ones failed. The Hall tensors for assumed scattering in r²SCAN, PBEsol, LAK, HSE06 and r²SCAN with spin–orbit coupling, at 295 K, and any bands' parts of them, come instead from further runs, in which our own code summed the weak-field limit of Chambers's formula over the sheets' triangles, with no orbits. Those sheets were cut at the usual accuracy, though in PBEsol, LAK and r²SCAN with spin–orbit coupling without the program's optional refinement.", "definitions": "The Hall tensor R is that of E = (R B) × J, and is negative for electrons. Its mean is a third of its trace. The Hall density is 1/|eR|, from that mean, and counts the carriers only for a single round pocket. ρλ is the resistivity times an equal path, and its mean is that of the mean conductivity. The Hall mobility is the size of the mean R over the mean resistivity, so in an anisotropic metal it mixes directions. It's left out where the anisotropy is extreme, or puts it above the mobility for every choice of axes. The ballistic conductance is per area of the named plane. x lies along a, y in the plane of a and b, and z at right angles to both.", "tests": "Our tests, as shares of a Hall tensor's largest component (or of 0.5e-10 m³/C, if that is more), for assumed scattering: in the main method, finer meshes and sheets moved about 4,000 metals' tensors at 0 K by a median 0.3%, about one in 100 by over 10%, and the worst by 56%. Our own sum over the triangles stands in for the orbits where the usual sheets failed, where ρλ differs over tenfold between directions, or where the tensors at 0 and 295 K lie very far apart. In PBEsol, VASP with BoltzTraP2 repeated 131 cells of up to 8 atoms within a median 2.5% for equal paths and 5% for equal times, though a tenth were over about 20% off, and the worst 73%. The finer settings moved the mean transverse magnetoresistance at 100 T nm by a median 0.3% of itself and up to 20%, where it's over 0.001%. HSE06's k-mesh is twice as coarse as the others', and neither it nor the phonons' meshes were tested.", "lab_check": "Our Hall coefficients missed their lab check, which was fixed beforehand for equal paths. In 15 nonmagnetic compounds at room temperature, two of them silicides and none an aluminide, the main method's differed from the measured ones by a median 59%, with one sign wrong, and 5 of 14 elements' signs were wrong too. For equal times the compounds' differed by 57%, with no sign wrong. With the phonons' own scattering they differed by 39%, with no sign wrong, in the 14 that gave a value. Most of the measurements are of films or were read off figures, and three doubtful ones were left out. Other studies of three of our worst misses, which we looked for only afterwards, differ from those used by up to tenfold and lie nearer to ours, so these figures may overstate our errors up to twofold.", "doubts": ["Some of these results are doubtful; see the notes after them."], "with_the_phonons'_scattering": "Its phonons weren't calculated, so its stability is unchecked too.", "Hall_coefficient_at_295_K_for_assumed_scattering_1e-10_m3_C": {"r²SCAN": {"equal_mean_free_paths": {"field along a": -2.81, "field along c": -4.68, "mean": -3.43}, "equal_relaxation_times": {"field along a": -2.51, "field along c": -4.65, "mean": -3.22}}, "PBEsol": {"equal_mean_free_paths": {"field along a": -2.43, "field along c": -4.96, "mean": -3.27}, "equal_relaxation_times": {"field along a": -2.4, "field along c": -4.75, "mean": -3.18}}, "LAK": {"equal_mean_free_paths": {"field along a": -3.96, "field along c": -4.61, "mean": -4.18}, "equal_relaxation_times": {"field along a": -3.21, "field along c": -4.84, "mean": -3.76}}, "HSE06": {"equal_mean_free_paths": {"field along a": -4.25, "field along c": -4.64, "mean": -4.38}, "equal_relaxation_times": {"field along a": -3.2, "field along c": -4.68, "mean": -3.69}}, "r²SCAN with spin–orbit coupling": {"equal_mean_free_paths": {"field along a": -2.69, "field along c": -5.24, "mean": -3.54}, "equal_relaxation_times": {"field along a": -2.25, "field along c": -5.05, "mean": -3.18}}}, "its_mean_for_equal_paths": {"sign": "All 5 methods with a value have it negative, though they share that assumption.", "range_across_methods_1e-10_m3_C": 1.11, "as_percent_of_their_mean_size": 30.0}, "from_that_mean": {"r²SCAN": {"sign": "as of electrons", "Hall_density_1e22_per_cm3": 1.82, "Hall_density_per_atom": 0.459, "Hall_mobility_for_each_nm_of_path_cm2_V_s": 1.91}, "PBEsol": {"sign": "as of electrons", "Hall_density_1e22_per_cm3": 1.91, "Hall_density_per_atom": 0.482, "Hall_mobility_for_each_nm_of_path_cm2_V_s": 1.83}, "LAK": {"sign": "as of electrons", "Hall_density_1e22_per_cm3": 1.49, "Hall_density_per_atom": 0.377, "Hall_mobility_for_each_nm_of_path_cm2_V_s": 2.32}, "HSE06": {"sign": "as of electrons", "Hall_density_1e22_per_cm3": 1.42, "Hall_density_per_atom": 0.359, "Hall_mobility_for_each_nm_of_path_cm2_V_s": 2.44}, "r²SCAN with spin–orbit coupling": {"sign": "as of electrons", "Hall_density_1e22_per_cm3": 1.76, "Hall_density_per_atom": 0.445, "Hall_mobility_for_each_nm_of_path_cm2_V_s": 1.88}}, "by_band_in_r²SCAN_for_equal_paths": {"about": "The bands near the Fermi level, upwards in energy, but for those with next to no part. Two that a screw axis sticks together on a face of the zone count as one.", "bands": [{"percent_of_the_conductivity": 2.1, "part_of_the_mean_Hall_coefficient_1e-10_m3_C": 1.6}, {"percent_of_the_conductivity": 49.0, "part_of_the_mean_Hall_coefficient_1e-10_m3_C": -0.503}, {"percent_of_the_conductivity": 24.5, "part_of_the_mean_Hall_coefficient_1e-10_m3_C": -3.65}, {"percent_of_the_conductivity": 15.4, "part_of_the_mean_Hall_coefficient_1e-10_m3_C": -0.547}, {"percent_of_the_conductivity": 9.0, "part_of_the_mean_Hall_coefficient_1e-10_m3_C": -0.333}]}, "magnetoresistance": {"about": "The rise of the resistivity in a field, in % and to no finer than 0.001, for equal paths. It depends only on the field times the path. A mean is over fields and currents along x, y and z. These values have no lab check.", "transverse_mean": {"r²SCAN": {"100 T nm": 3.7, "1000 T nm": 74.0}, "PBEsol": {"100 T nm": 4.0, "1000 T nm": 79.0}, "LAK": {"100 T nm": 3.2, "1000 T nm": 66.0}, "HSE06": {"100 T nm": 3.2, "1000 T nm": 66.0}, "r²SCAN with spin–orbit coupling": {"100 T nm": 3.5, "1000 T nm": 75.0}}, "longitudinal_mean": {"r²SCAN": {"100 T nm": 1.8, "1000 T nm": 24.0}, "PBEsol": {"100 T nm": 1.8, "1000 T nm": 24.0}, "LAK": {"100 T nm": 1.8, "1000 T nm": 23.0}, "HSE06": {"100 T nm": 1.6, "1000 T nm": 22.0}, "r²SCAN with spin–orbit coupling": {"100 T nm": 1.8, "1000 T nm": 24.0}}, "in_r²SCAN_at_100_T_nm": {"field along x": {"current along x": 1.6, "current along y": 3.1, "current along z": 5.3}, "field along y": {"current along x": 3.1, "current along y": 1.6, "current along z": 5.3}, "field along z": {"current along x": 2.5, "current along y": 2.5, "current along z": 2.4}}}, "Fermi_surface": {"r²SCAN": {"rho_lambda_1e-16_ohm_m2": {"along a": 14.4, "along c": 35.7, "mean": 18.0}, "mean_speed_1e5_m_s": 7.51, "ballistic_conductance_1e15_S_m2": {"(001)": 0.264, "(100)": 0.464, "(110)": 0.485, "(101)": 0.451, "(111)": 0.472}}, "PBEsol": {"rho_lambda_1e-16_ohm_m2": {"along a": 14.4, "along c": 35.3, "mean": 17.9}, "mean_speed_1e5_m_s": 7.03, "ballistic_conductance_1e15_S_m2": {"(001)": 0.268, "(100)": 0.466, "(110)": 0.488, "(101)": 0.454, "(111)": 0.475}}, "LAK": {"rho_lambda_1e-16_ohm_m2": {"along a": 14.5, "along c": 35.6, "mean": 18.0}, "mean_speed_1e5_m_s": 7.73, "ballistic_conductance_1e15_S_m2": {"(001)": 0.265, "(100)": 0.462, "(110)": 0.484, "(101)": 0.45, "(111)": 0.471}}, "HSE06": {"rho_lambda_1e-16_ohm_m2": {"along a": 14.4, "along c": 35.8, "mean": 18.0}, "mean_speed_1e5_m_s": 8.59, "ballistic_conductance_1e15_S_m2": {"(001)": 0.262, "(100)": 0.463, "(110)": 0.486, "(101)": 0.451, "(111)": 0.473}}, "r²SCAN with spin–orbit coupling": {"rho_lambda_1e-16_ohm_m2": {"along a": 15.0, "along c": 38.6, "mean": 18.9}, "mean_speed_1e5_m_s": 7.03, "ballistic_conductance_1e15_S_m2": {"(001)": 0.249, "(100)": 0.442, "(110)": 0.465, "(101)": 0.43, "(111)": 0.453}}}, "at_0_K": {"Hall_coefficient_1e-10_m3_C": {"r²SCAN": {"equal_mean_free_paths": {"field along a": -3.9, "field along c": -5.44, "mean": -4.41}, "equal_relaxation_times": {"field along a": -2.93, "field along c": -4.77, "mean": -3.54}}}, "largest_change_of_a_component_with_finer_meshes_and_sheets_in_r²SCAN": {"equal_mean_free_paths": {"1e-10_m3_C": 0.013, "percent_of_the_largest_component": 0.2}, "equal_relaxation_times": {"1e-10_m3_C": 0.005, "percent_of_the_largest_component": 0.1}}}, "copper_calculated_likewise": {"Hall_coefficient_at_295_K_1e-10_m3_C": {"with_the_phonons'_scattering": {"r²SCAN": -0.399, "PBEsol": -0.389, "RPBE": -0.477}, "equal_mean_free_paths": {"r²SCAN": -0.357, "PBEsol": -0.358, "LAK": -0.35, "HSE06": -0.375}, "equal_relaxation_times": {"r²SCAN": -0.452, "PBEsol": -0.453, "LAK": -0.444, "HSE06": -0.472}}, "transverse_magnetoresistance_at_100_T_nm_percent": {"r²SCAN": 0.027, "PBEsol": 0.027, "LAK": 0.027, "HSE06": 0.028}}, "structure_in_r²SCAN": {"conventional_cell": {"lengths_A": [4.7315, 4.7315, 12.4045], "angles_deg": [90.0, 90.0, 90.0]}, "primitive_vectors_A": [[4.7315, 0.0, 0.0], [0.0, 4.7315, 0.0], [0.0, 0.0, 12.4045]], "fractional_sites": [["La", 0.0, 0.0, 0.3048], ["La", 0.0, 0.0, 0.6952], ["Ir", 0.0, 0.0, 0.0], ["In", 0.0, 0.5, 0.5], ["In", 0.5, 0.0, 0.5], ["In", 0.5, 0.5, 0.3049], ["In", 0.5, 0.5, 0.6951], ["In", 0.0, 0.5, 0.1182], ["In", 0.5, 0.0, 0.1182], ["In", 0.0, 0.5, 0.8818], ["In", 0.5, 0.0, 0.8818]]}, "notes_on_the_results": {"doubts": ["In r²SCAN its ρλ differs 2.5-fold between directions, so a polycrystal's Hall coefficient can lie far from this mean."]}, "run_times": ["r²SCAN relaxation of the crystal, with a search for lower electronic states, in our DFT code (11 atoms): 174 s on 32 vCPUs (Intel Xeon).", "r²SCAN Fermi sheets at 295 K, with their orbits in a magnetic field, in our DFT code, in which at least one calculation stopped for want of memory: 157 s on 16 vCPUs (Intel Xeon).", "r²SCAN Fermi sheets at 295 K, with their orbits in a magnetic field, in our DFT code (11 atoms): 163 s on 16 vCPUs (AMD EPYC).", "r²SCAN Fermi sheets at 0 K, with their orbits in a magnetic field, in our DFT code, 2 runs (11 atoms): 23 to 105 s each on 16 vCPUs (AMD EPYC, AMD EPYC 9R45).", "PBEsol Fermi sheets at 295 K, with their orbits in a magnetic field, in our DFT code, in which at least one calculation stopped for want of memory: 35 s on 16 vCPUs (AMD EPYC).", "PBEsol Fermi sheets at 295 K, with their orbits in a magnetic field, in our DFT code (11 atoms): 103 s on 16 vCPUs (Intel Xeon).", "LAK Fermi sheets at 295 K, with their orbits in a magnetic field, in our DFT code, in which at least one calculation stopped for want of memory: 87 s on 16 vCPUs (AMD EPYC 9755).", "LAK Fermi sheets at 295 K, with their orbits in a magnetic field, in our DFT code (11 atoms): 142 s on 16 vCPUs (AMD EPYC 9755).", "HSE06 Fermi sheets at 295 K, with their orbits in a magnetic field, in our DFT code, in which at least one calculation stopped for want of memory: 93 s on 16 vCPUs (AMD EPYC).", "HSE06 Fermi sheets at 295 K, with their orbits in a magnetic field, in our DFT code (11 atoms): 91 s on 16 vCPUs (AMD EPYC).", "r²SCAN with spin–orbit coupling Fermi sheets at 295 K, with their orbits in a magnetic field, in our DFT code, in which at least one calculation stopped for want of memory: 226 s on 16 vCPUs (AMD EPYC).", "r²SCAN with spin–orbit coupling Fermi sheets at 295 K, with their orbits in a magnetic field, in our DFT code (11 atoms): 167 s on 16 vCPUs (AMD EPYC 9755).", "r²SCAN Fermi sheets at 295 K, for the sum over their triangles, in our DFT code (11 atoms): 744 s on 16 vCPUs (Intel Xeon).", "PBEsol Fermi sheets at 295 K, for the sum over their triangles, in our DFT code (11 atoms): 22 s on 16 vCPUs (AMD EPYC).", "LAK Fermi sheets at 295 K, for the sum over their triangles, in our DFT code (11 atoms): 51 s on 16 vCPUs (Intel Xeon).", "HSE06 Fermi sheets at 295 K, for the sum over their triangles, in our DFT code, 2 runs (11 atoms): 53 to 352 s each on 16 vCPUs (AMD EPYC).", "r²SCAN with spin–orbit coupling Fermi sheets at 295 K, for the sum over their triangles, in our DFT code (11 atoms): 174 s on 16 vCPUs (Intel Xeon)."]}